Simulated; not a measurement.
{"formula": "La2PtTe", "space_group": "R-3m", "property": "plasma frequency and Fermi velocity", "method": {"name": "r²SCAN+rVV10", "program": "The DFT code and BoltzTraP2 26.3.1", "known_error": "In our tests on 28 metals, its plasma frequencies missed the measured ones by 13% in the median and were mostly too high, most of all in the magnets Fe and FeSn, at 1.7 and 2.6 times the measured."}, "notes": ["BoltzTraP2 interpolated the bands from 3818 irreducible k-points. The sums over the Fermi surface are at 300 K, without spin–orbit coupling. The plasma frequency is Drude's, unscreened. All electrons are taken to have one mean free path λ, which isn't calculated. Correlations that make electrons heavier are left out."], "structure": {"cell": {"a": 4.289, "c": 23.168}, "sites": [["La", "6c", 0, 0, 0.2619], ["Pt", "3a", 0, 0, 0], ["Te", "3b", 0, 0, 0.5]], "relaxed_in": "r²SCAN+rVV10", "starting_structure": "a calculated one from the Alexandria database"}, "values": {"plasma_frequency_eV": 2.37, "rms_fermi_velocity_1e5_m_per_s": 4.05, "resistivity_times_mean_free_path_1e-16_ohm_m2": 37.5, "lowest_plasma_frequency_eV": 1.67, "highest_plasma_frequency_eV": 2.65, "resistivity_times_mean_free_path_along_best_axis_1e-16_ohm_m2": 30.8, "resistivity_times_mean_free_path_along_worst_axis_1e-16_ohm_m2": 66.9}, "ground_state": {"method": "r²SCAN+rVV10", "program": "dft", "energy_above_hull_meV_per_atom": 34, "magnetic_order": "none"}, "notes_on_the_results": {"notes": ["The plasma frequency is 2.65 eV in the ab plane and 1.67 along c, with a root mean square of 2.37. On their own k-mesh, these sums have 0.40 states per eV and atom at the Fermi level.", "The resistivity times λ is 30.8 × 10⁻¹⁶ Ω m² in the ab plane and 66.9 along c, with a harmonic mean of 37.5.", "The remaining notes are on the crystal's structure and ground state.", "Spin–orbit coupling takes the ground state's density of states at the Fermi level from 0.41 to 0.26 per eV per atom."]}, "run_times": {"this_property": ["r²SCAN+rVV10 single point with band energies, 2 runs (4 atoms, 400 k-points): 11 s (bands at 80 k-points) and 12 s (bands at 208 k-points) on 4 vCPUs (AMD EPYC).", "r²SCAN+rVV10 single point with band energies, 8 runs (4 atoms, 400 k-points): from 7 s to 19 s (both of those: bands at 320 k-points) on 16 vCPUs, summing to 99 s.", "BoltzTraP2, band interpolation and Boltzmann transport, 4 runs (4 atoms, 3 bands): from 3 s (80 irreducible k-points) to 11 s (1,248 irreducible k-points) on 4 vCPUs (AMD EPYC), summing to 21 s.", "BoltzTraP2, band interpolation and Boltzmann transport (4 atoms, 3 bands, 3,818 irreducible k-points): 69 s on 32 vCPUs (AMD EPYC).", "Together these used 66 vCPU-minutes."]}}